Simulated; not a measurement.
{"formula": "Ca6Si2NF", "space_group": "Fm-3m", "property": "Seebeck coefficient against doping and temperature", "of": {"carriers": "holes"}, "method": {"name": "Boltzmann equation at a constant relaxation time, on r²SCAN's bands with spin–orbit coupling", "program": "The DFT code and BoltzTraP2 26.3.1", "known_error": "In our tests on 18 doped crystals with gaps under 1 eV in r²SCAN, it missed 76 measured coefficients by 24 μV/K in the median, and nine in ten by under 100."}, "notes": ["BoltzTraP2 interpolated the bands from 103 k-points that symmetry leaves distinct, and misses further points near the edges by about 3 meV.", "Each mass is that of one parabolic band with as many holes and the same conductivity or Seebeck coefficient. Those are of the holes alone, and count the undoped crystal's own among them.", "While one sign of carrier conducts, the coefficient depends on how the relaxation time changes with energy, and not on its length. The second set of values has scattering in proportion to the density of states, which in doped crystals missed measurements by more, nearly always falling short, and sometimes had the wrong sign.", "The highest power factor is sought among the dopings of 10¹⁷ to 10²¹ per cm³ that give the coefficient the carriers' own sign, and leave the Fermi level within 0.5 eV of the gap.", "Doping only moves the Fermi level in the static crystal's bands, which is crude at 10²¹ per cm³. Phonon drag and polarons are left out, and whether the crystal can be so doped or so heated isn't calculated."], "caution": "Some of these results are doubtful; see the notes after them.", "structure": {"cell": {"a": 9.524}, "sites": [["Ca", "24e", 0.2426, 0, 0], ["Si", "8c", 0.25, 0.25, 0.25], ["N", "4a", 0, 0, 0], ["F", "4b", 0.5, 0.5, 0.5]], "relaxed_in": "r²SCAN", "starting_structure": "a calculated one from the Alexandria database"}, "values": {"net_doping_per_cm3": [1e+18, 1e+19, 1e+20, 1e+21], "seebeck_coefficient_microvolt_per_K": {"300 K": [408, 220, 79, 24], "600 K": [323, 313, 144, 51], "900 K": [98, 281, 196, 79]}, "seebeck_coefficient_with_scattering_by_density_of_states_microvolt_per_K": {"300 K": [332, 155, 35, -8], "600 K": [188, 237, 78, -12], "900 K": [-11, 168, 116, -6]}, "conductivity_over_relaxation_time_1e18_per_ohm_m_s": {"300 K": [0.17, 1.7, 14, 79], "600 K": [0.22, 1.5, 13, 75], "900 K": [0.99, 1.6, 11, 69]}, "undoped_seebeck_coefficient_microvolt_per_K": {"300 K": -25, "600 K": 45, "900 K": 58}, "undoped_seebeck_coefficient_with_scattering_by_density_of_states_microvolt_per_K": {"300 K": -217, "600 K": -82, "900 K": -40}, "undoped_conductivity_over_relaxation_time_1e18_per_ohm_m_s": {"300 K": 0.0015, "600 K": 0.16, "900 K": 0.97}, "undoped_carriers_of_each_sign_per_cm3": {"300 K": 4000000000000000.0, "600 K": 5.5e+17, "900 K": 4.2e+18}, "fermi_level_below_the_valence_band_top_eV": {"300 K": [-0.05, 0.02, 0.14, 0.43], "600 K": [-0.16, -0.04, 0.11, 0.41], "900 K": [-0.2, -0.12, 0.07, 0.38]}, "conductivity_mass_in_electron_masses": {"300 K": [0.17, 0.17, 0.19, 0.36], "600 K": [0.19, 0.19, 0.21, 0.38], "900 K": [0.22, 0.23, 0.25, 0.41]}, "seebeck_mass_in_electron_masses": {"300 K": [0.52, 0.53, 0.59, 0.81], "600 K": [0.57, 0.58, 0.62, 0.85], "900 K": [0.64, 0.64, 0.68, 0.91]}, "highest_power_factor_over_relaxation_time_1e10_W_per_m_K2_s": {"300 K": 9.8, "600 K": 27, "900 K": 49}, "doping_at_that_power_factor_per_cm3": {"300 K": 4e+19, "600 K": 1e+20, "900 K": 3e+20}, "seebeck_coefficient_at_that_power_factor_microvolt_per_K": {"300 K": 127, "600 K": 133, "900 K": 135}, "gap_of_these_bands_eV": 0.38}, "ground_state": {"method": "r²SCAN", "program": "dft", "energy_above_hull_meV_per_atom": 0, "magnetic_order": "none"}, "notes_on_the_results": {"notes": ["The undoped crystal's own electrons and holes change the coefficient by 10 μV/K or more up to 10¹⁸ per cm³ at 600 K and up to 10¹⁹ at 900 K, and the second set's often at heavier doping and lower temperature too. Those values hang on the gap, and on giving electrons and holes the same relaxation time. r²SCAN usually makes a gap too narrow. HSE06 gives these bands a gap of 0.66 eV.", "The bands have a gap of 0.38 eV, against a gap of 0.39 eV without spin–orbit coupling.", "Within 0.3 eV of their top, the valence bands have maxima at Γ (one valley, shared by 2 bands) and at Γ (one valley, 0.03 eV lower).", "The undoped values hang on the gap, and the coefficient above all on the assumption that electrons and holes have the same relaxation time. At 600 and 900 K the two sets disagree even in its sign, so the bands alone don't settle it. At 300 K they hold only for a perfect crystal, since a real one's defects can outnumber so few carriers.", "The remaining notes are on the crystal's structure and ground state.", "In r²SCAN, a gap as narrow as this crystal's is often half the real one, or less."]}, "run_times": {"this_property": ["r²SCAN+SOC single point with band energies, 4 runs (10 atoms, 5×5×5 k-mesh): from 9 s (bands at 16 k-points) to 15 s (bands at 43 k-points) on 16 vCPUs (AMD EPYC), summing to 48 s.", "BoltzTraP2, band interpolation and Boltzmann transport (10 atoms, 8 bands, 103 irreducible k-points): 6 s on 4 vCPUs (AMD EPYC).", "BoltzTraP2, band interpolation and search for valleys (10 atoms, 8 bands, 103 irreducible k-points): 8 s on 4 vCPUs (AMD EPYC).", "Together these used 14 vCPU-minutes."]}}